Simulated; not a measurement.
{"formula": "Sr2MnAu3Sb4", "space_group": "P-4m2", "property": "band gap", "method": {"name": "HSE06, without phonons or spin–orbit coupling", "program": "dft", "known_error": "In our tests HSE06 closed several narrow gaps, of up to 0.3 eV, and an optical one of 0.75 eV. A zero can also be false where the real crystal has a lower symmetry."}, "notes": ["The run keeps the crystal's symmetry, so it could miss a gap that needs orbitals or charges to order.", "The remaining notes are on the crystal's structure and ground state.", "r²SCAN+rVV10 can give a metal moments that are too large, or that the real one lacks, and can choose the wrong order."], "values": {"band_gap_eV": 0.0}, "structure": {"cell": {"a": 4.696, "c": 11.506}, "sites": [["Sr", "2g", 0, 0.5, 0.252], ["Mn", "1a", 0, 0, 0], ["Au", "1b", 0.5, 0.5, 0], ["Au", "2g", 0, 0.5, 0.6389], ["Sb", "1c", 0.5, 0.5, 0.5], ["Sb", "1d", 0, 0, 0.5], ["Sb", "2g", 0, 0.5, 0.8693]], "relaxed_in": "r²SCAN+rVV10", "starting_structure": "a calculated one from the Alexandria database"}, "ground_state": {"method": "r²SCAN+rVV10", "program": "dft", "energy_above_hull_meV_per_atom": 91, "band_gap_eV": 0.0, "band_gap_with_spin_orbit_eV": 0.0, "magnetic_order": "antiferromagnetic"}, "run_times": {"this_property": ["HSE06 single point with band energies (20 atoms, 32 k-points, bands at 7 k-points, spin-polarised): 71 s on 32 vCPUs (AMD EPYC).", "HSE06 single point (20 atoms, 32 k-points, spin-polarised): 2.8 min on 16 vCPUs (Intel Xeon).", "Together these used 82 vCPU-minutes."]}}